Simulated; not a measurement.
{"formula": "Ca2ScNbO6", "space_group": "P2_1/c", "property": "electric field gradients and quadrupole couplings", "method": {"name": "r²SCAN", "program": "dft", "known_error": "In our tests on 74 crystals, 83 quadrupole couplings of various elements lay typically 10% from the measured ones, and within 25% four times in five, though small ones can be far off."}, "notes": ["The gradients are for atoms at rest. Vzz is the tensor's principal value of largest size. A coupling is the size of eQVzz/h, for the isotope's tabulated quadrupole moment Q (Stone, IAEA, INDC(NDS)-0833, 2021). A site's number counts its element's sites in the structure's order.", "The remaining notes are on the crystal's structure and ground state.", "In a wide-gap oxide of Ti, V, Nb, Ta, Mo or W, the gap in r²SCAN is typically 0 to 15% below the measured edge of absorption, by our tests."], "caution": "Some of these results are doubtful; see the notes after them.", "values": {"sites": {"Ca": {"Vzz_1e21_V_per_m2": -2.31, "asymmetry": 0.23, "isotope": "43Ca", "quadrupole_coupling_size_MHz": 2.28, "highest_NQR_line_MHz": 0.487}, "Sc": {"Vzz_1e21_V_per_m2": 0.62, "asymmetry": 0.95, "isotope": "45Sc", "quadrupole_coupling_size_MHz": 3.31, "highest_NQR_line_MHz": 0.641}, "Nb": {"Vzz_1e21_V_per_m2": -1.73, "asymmetry": 0.94, "Vzz_axis": "at 40° to its shortest bond (to O)", "isotope": "93Nb", "quadrupole_coupling_size_MHz": 13.4, "highest_NQR_line_MHz": 2.06}, "O1": {"Vzz_1e21_V_per_m2": -0.51, "asymmetry": 0.33, "isotope": "17O", "quadrupole_coupling_size_MHz": 0.314, "highest_NQR_line_MHz": 0.092}, "O2": {"Vzz_1e21_V_per_m2": 1.08, "asymmetry": 0.76, "isotope": "17O", "quadrupole_coupling_size_MHz": 0.671, "highest_NQR_line_MHz": 0.185}, "O3": {"Vzz_1e21_V_per_m2": -1.11, "asymmetry": 0.77, "isotope": "17O", "quadrupole_coupling_size_MHz": 0.685, "highest_NQR_line_MHz": 0.188}}}, "structure": {"cell": {"a": 5.485, "b": 5.658, "c": 9.581, "beta": 124.96}, "sites": [["Ca", "4e", 0.2615, 0.0516, 0.7486], ["Sc", "2a", 0, 0, 0], ["Nb", "2d", 0.5, 0, 0.5], ["O", "4e", 0.1591, 0.0339, 0.2571], ["O", "4e", 0.2576, 0.6962, 0.0495], ["O", "4e", 0.3604, 0.2104, 0.0539]], "relaxed_in": "r²SCAN", "starting_structure": "a calculated one from the Materials Project"}, "ground_state": {"method": "r²SCAN", "program": "dft", "energy_above_hull_meV_per_atom": 0, "magnetic_order": "none"}, "notes_on_the_results": {"notes": ["By Löwdin's projections, Nb's d orbitals hold 3.06 electrons, and dxy + dx²−y² − (dxz + dyz)/2 − dz² is −0.03, with z along the axis of Vzz. These counts move charge from anions to cations, so they compare only between sites with like neighbours, and to about 0.03 electron. A positive imbalance makes Vzz more positive, but uneven p orbitals, which aren't counted, often outweigh it.", "Where the asymmetry is near 1, Vzz's sign and axis say little."]}, "run_times": {"this_property": ["r²SCAN single point with electric field gradients (20 atoms, 150 k-points): 7 s on 16 vCPUs (AMD EPYC).", "r²SCAN single point (20 atoms, 150 k-points): 11 s on 16 vCPUs (AMD EPYC).", "Together these used 4.8 vCPU-minutes."]}}